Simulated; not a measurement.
{"formula": "Ba3Rh", "space_group": "Cmcm", "property": "Bader charges", "method": {"name": "r²SCAN+rVV10, with Bader's analysis of the density", "program": "our DFT code", "known_error": "In our tests on over 100 crystals, our DFT code's and VASP's mean charges of an element differed by 0.01 e in the median, and by about 0.3 e at most, in perchlorates, where our DFT code's match a calculation with all the electrons."}, "notes": ["Sites are numbered by element in the order of the structure's list, and are given only where an element's atoms differ by 0.05 e or more.", "A Bader charge is not an oxidation state: in a salt it's usually smaller, and in an alloy it also counts how the atoms share the space.", "Our own script averages the atoms' charges, and gives any maximum of the density on a bond between two like atoms of a non-metal or metalloid to those atoms."], "caution": "Some of these results are doubtful; see the notes after them.", "values": {"mean_charges_e": null}, "structure": {"cell": {"a": 4.306, "b": 14.61, "c": 10.69}, "sites": [["Ba", "4c", 0, 0.0998, 0.25], ["Ba", "8f", 0, 0.3508, 0.0784], ["Rh", "4c", 0, 0.7435, 0.25]], "relaxed_in": "r²SCAN+rVV10", "starting_structure": "a calculated one from the Open Quantum Materials Database"}, "ground_state": {"method": "r²SCAN+rVV10", "program": "our DFT code", "energy_above_hull_meV_per_atom": 42, "magnetic_order": "ferromagnetic"}, "notes_on_the_results": {"notes": ["A run for this analysis departs from the ground state's: a moment differs by 0.17 μB. So one of the two isn't converged, or they are in different states. For that reason its figures, which follow, don't count as the crystal's values.", "Bader charges, in e, as each element's mean: Ba +0.65 and Rh −1.93.", "The density has maxima away from the nuclei, whose 0.03 electrons per formula unit belong to no atom.", "Where an element's atoms differ, their charges by site are: Ba1 +0.57 and Ba2 +0.69.", "The atoms' regions have mean volumes, in Å³, of: Ba 42.2 and Rh 40.7.", "The remaining notes are on the crystal's structure and ground state.", "The crystal lies 42 meV per atom above another structure of this formula, one built by analogy with a form of RhBr₃, in space group C2/m.", "DFT often gives a metal weak moments that the real one lacks, so this one's may not be real."]}, "run_times": {"this_property": ["Our DFT code, r²SCAN+rVV10 single point with Bader charges (8 atoms, 288 k-points, spin-polarised): 46 s on 16 vCPUs (AMD EPYC)."]}}